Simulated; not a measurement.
{"formula": "KCeCuTe4", "space_group": "P4/nmm", "property": "plasma frequency and Fermi velocity", "method": {"name": "r²SCAN+rVV10", "program": "The DFT code and BoltzTraP2 26.3.1", "known_error": "In our tests on 28 metals, its plasma frequencies missed the measured ones by 13% in the median and were mostly too high, most of all in the magnets Fe and FeSn, at 1.7 and 2.6 times the measured."}, "notes": ["BoltzTraP2 interpolated the bands from 6045 irreducible k-points. The sums over the Fermi surface are at 300 K, without spin–orbit coupling. The plasma frequency is Drude's, unscreened. All electrons are taken to have one mean free path λ, which isn't calculated. Correlations that make electrons heavier are left out.", "These are the figures of the magnetic order that is given, and can change much with that order.", "Where Ce's 4f states lie at the Fermi level, their correlation can make the real velocity and plasma frequency far lower.", "The remaining notes are on the crystal's structure and ground state.", "r²SCAN leaves the 4f electron of trivalent Ce at the Fermi level, which can make an insulator a metal. A partly filled 4f shell has several states in r²SCAN, and a calculation can end in one that is up to 0.1 eV per atom above the lowest.", "r²SCAN+rVV10 can give a metal moments that are too large, or that the real one lacks, and can choose the wrong order."], "caution": "Some of these results are doubtful; see the notes after them.", "values": {"plasma_frequency_eV": 4.33, "rms_fermi_velocity_1e5_m_per_s": 8.28, "resistivity_times_mean_free_path_1e-16_ohm_m2": 25.9, "lowest_plasma_frequency_eV": 0.16, "highest_plasma_frequency_eV": 5.3, "resistivity_times_mean_free_path_along_best_axis_1e-16_ohm_m2": 17.4, "resistivity_times_mean_free_path_along_worst_axis_1e-16_ohm_m2": null, "spin_polarisation_of_current_percent": -20}, "structure": {"origin_choice": 2, "cell": {"a": 4.425, "c": 21.108}, "sites": [["K", "2c", 0.25, 0.25, 0.1419], ["Ce", "2c", 0.25, 0.25, 0.5993], ["Cu", "2a", 0.75, 0.25, 0], ["Te", "2c", 0.25, 0.25, 0.4431], ["Te", "2c", 0.25, 0.25, 0.9299], ["Te", "4f", 0.75, 0.25, 0.2809]], "relaxed_in": "r²SCAN+rVV10", "starting_structure": "a calculated one from the Materials Project"}, "ground_state": {"method": "r²SCAN+rVV10", "program": "dft", "energy_above_hull_meV_per_atom": 0, "magnetic_order": "ferromagnetic", "kind_of_order_is_decided_in_this_method": false}, "notes_on_the_results": {"notes": ["The plasma frequency is 5.30 eV in the ab plane and 0.16 along c, with a root mean square of 4.33.", "The resistivity times λ is 17.4 × 10⁻¹⁶ Ω m² in the ab plane and 2000 along c, with a harmonic mean of 25.9. A product of over 999 isn't given as a value, since it is only rough, and the k-mesh's noise can make it far too low.", "The mean plasma frequency is 2.74 eV for the majority spin and 3.35 eV for the minority spin, which add in squares. In these sums the two spins have 0.17 and 0.13 states per eV and atom, with root-mean-square velocities of 6.98 and 9.70 × 10⁵ m/s. With one relaxation time, the current's spin polarisation is 20%, in favour of the minority spin.", "A plasma frequency under 0.2 eV may be mostly the k-mesh's noise.", "The remaining notes are on the crystal's structure and ground state.", "The magnetic order is undecided, since the lowest states are too close to rank with confidence."]}, "run_times": {"this_property": ["r²SCAN+rVV10 single point with band energies, 72 runs (14 atoms, 432 k-points, spin-polarised): from 1.8 min (bands at 40 k-points) to 19 min (bands at 462 k-points) on 16 vCPUs, summing to 8.2 h.", "BoltzTraP2, band interpolation and Boltzmann transport, 6 runs (14 atoms, 16 bands): from 11 s (40 irreducible k-points) to 61 s (2,310 irreducible k-points) on 4 vCPUs, summing to 2.1 min.", "BoltzTraP2, band interpolation and Boltzmann transport (14 atoms, 16 bands, 6,045 irreducible k-points): 3.0 min on 32 vCPUs (Intel Xeon).", "Together these used 132 vCPU-hours."]}}